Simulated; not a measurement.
{"formula": "BaSc2Si3O10", "space_group": "P2_1/m", "property": "refractive index and optical absorption", "method": {"name": "r²SCAN by independent particles, moved to HSE06's gap, without excitons, local fields, phonons or spin–orbit coupling", "program": "dft", "known_error": "In our tests on 54 crystals with direct gaps over 1.2 eV, it missed the refractive index measured below the gap by 3% on average, while Abbe numbers were about a quarter too high, and absorption near the edge was often only half the measured."}, "notes": ["The onsets share the error of HSE06's gap. In our tests on 19 crystals other than halides to which it gave over 6 eV, HSE06 missed the measured gap, mostly an edge of absorption, by 0.65 eV on average, and was usually too narrow.", "The remaining notes are on the crystal's structure and ground state.", "The gap in r²SCAN is typically 20 to 30% too narrow, by our tests."], "values": {"refractive_index_at_long_wavelengths": 1.75, "electronic_permittivity": 3.05, "refractive_index_at_589_nm": 1.76, "refractive_index_at_589_nm_by_polarisation": {"along b": 1.74, "at 49° from a": 1.77, "at 32° from c": 1.78}, "birefringence_at_long_wavelengths": 0.037, "birefringence_at_589_nm": 0.04, "abbe_number": 58, "onset_of_direct_absorption_at_1_per_μm_eV": 6.91, "onset_above_band_gap_eV": 0.07, "onset_of_direct_absorption_at_10_per_μm_eV": 6.96, "direct_absorption_at_589_nm_per_μm": 0, "efficiency_of_an_ideal_solar_cell_0.5_μm_thick_by_direct_absorption_percent": 0.0}, "structure": {"cell": {"a": 5.281, "b": 11.946, "c": 6.603, "beta": 107.19}, "sites": [["Ba", "2e", 0.2395, 0.25, 0.4757], ["Sc", "4f", 0.1518, 0.6018, 0.1777], ["Si", "2e", 0.427, 0.25, 0.0119], ["Si", "4f", 0.3029, 0.5537, 0.7105], ["O", "2e", 0.1239, 0.25, 0.8611], ["O", "2e", 0.6542, 0.25, 0.8929], ["O", "4f", 0.1018, 0.5425, 0.8576], ["O", "4f", 0.1485, 0.6116, 0.4865], ["O", "4f", 0.4565, 0.0609, 0.699], ["O", "4f", 0.4586, 0.1423, 0.1684]], "relaxed_in": "r²SCAN", "starting_structure": "a measured one from the Crystallography Open Database"}, "ground_state": {"method": "r²SCAN", "program": "dft", "energy_above_hull_meV_per_atom": 0, "magnetic_order": "none"}, "notes_on_the_results": {"notes": ["Every transition is moved up by 1.39 eV, which makes the least direct gap 6.88 eV, as in HSE06. The band gap in HSE06 is 6.84 eV, and without phonons nothing is absorbed between the two.", "The transition across r²SCAN's least direct gap, at Γ, is weak: its Kane energy 2|p|²/m is 0.06 eV, as a mean over polarisations. That is summed over the 2 transitions within about 0.03 eV of the lowest. The first transition at that point whose mean Kane energy is 1 eV or more lies 0.76 eV higher. But absorption is strong just above that gap, so the transition across the least direct gap doesn't describe the edge.", "The polarisations' onsets lie close together: their spread, from where one reaches 1 per μm to where all do, is 0.03 eV.", "Up to 14 eV, the mean ε₂, smoothed, has peaks of 2.0 at 7.6 eV and 4.3 at 10.0 eV."]}, "run_times": {"this_property": ["HSE06 single point with band energies (32 atoms, 12 k-points, bands at 3 k-points): 86 s on 16 vCPUs (AMD EPYC).", "r²SCAN single point with independent-particle optics, 2 runs (32 atoms, 48 k-points): 30 s (1 k-point for the optics, 88 empty bands) and 6.4 min (119 empty bands) on 16 vCPUs (AMD EPYC).", "Together these used 2.2 vCPU-hours."]}}